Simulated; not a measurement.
{"step": "CHC* → C2* + H*", "face": "NiSi₂(111)", "about": "Part of a network of reactions for the thermal atomic layer deposition of NiSi2 on itself. The slab was cut from the crystal at rev-vdW-DF2's lattice (a = 5.437 Å), and is 10.9 Å thick, with its lowest 50% of atoms held and Si outermost. In rev-vdW-DF2 it had the lowest surface energy of 18 endings of 9 low-index faces that aren't polar, each in its smallest cell, at chemical potentials midway between those of the film's equilibria with its two neighbouring solids. In rev-vdW-DF2's tests of this slab with Cl, CO and an adatom, a finer k-mesh than the energies' moved an energy of adsorption by up to 0.02 eV (2.5%), a wider cell (where the site was the same) by 0.009 eV (1.1%), and more held layers by 0.01 eV (1.2%), where the percentages are of those energies' mean size.", "method": "Plane-wave PAW DFT in our DFT code. rev-vdW-DF2 made the structures and vibrations, from starts that learned potentials proposed, and r²SCAN+rVV10, optB88-vdW and RPBE are single points on those structures. optB88-vdW is close kin to rev-vdW-DF2, so their agreement shows little, and RPBE has no dispersion, so it binds large fragments too weakly. A star marks what is adsorbed. Each fragment is alone in its cell on a clean face, where a film that grows is crowded and rough. Energies are electronic, with no zero-point energy unless they say so. The slab is Ni36Si72, with its lowest 54 atoms held, in a cell of 1.15 nm² by 27.5 Å, with a dipole correction. Its k-mesh is 2×2 shifted for structures and 3×3 shifted for energies, which are extrapolated from a Gaussian smearing of 0.2 eV. Each energy had a search for lower electronic states. rev-vdW-DF2's also tested for a magnet, and the other methods have spin only where it found one. Wavenumbers are with the slab held still, so by the reduced mass the stretch of a bond to one of its atoms is too low, by up to about half where that atom is much the lighter. Reactants and products are each at their lowest found, and apart, from runs that aren't among those timed here. Atoms count as bonded within 1.22 times the sum of their covalent radii plus 0.1 Å, and hollows of different stacking aren't told apart.", "search": "The learned potential PET-MAD began 18 scans and 40 guesses with the bonds half made, and refined the lowest, which it also tried at 24 other places. Another learned potential climbed from 32 copies of the lowest tops. DFT tried 1 of the lowest paths, and a lower one may exist. Moves between sites and conformers are taken to be faster than the step. One calculator jumped between all these structures, which is the likely cause of any warning on its trajectory's energy.", "known_errors": ["Against 15 barriers of small molecules on Ru, Rh, Ir and NiAl, derived from measurements (three are those of functionals that match molecular beams, one of them RPBE), the mean absolute error was 0.41 eV (46% of the mean size) in rev-vdW-DF2, 0.50 (55%) in r²SCAN+rVV10, 0.35 (39%) in optB88-vdW and 0.16 (18%) in RPBE. On average rev-vdW-DF2 put the 7 from the gas 0.56 eV (77%) too low, the 5 splittings on the surface 0.29 eV (31%) too low and the 3 recombinations 0.28 eV (22%) too high. In rev-vdW-DF2, 29 differences between them of over 0.2 eV (0.87 on average) were 58% off, and 86% had the right sign. So rev-vdW-DF2 missed our pass mark (0.2 eV and 25%, with differences under 50% off and 85% right in sign). RPBE met it. Trends between faces are barely tested. No measured case had a halogen, a precursor or a large ligand, or was on Mo or a silicide.", "A random 162 steps were searched again on PET-MAD alone, about three times as hard and from another seed. In rev-vdW-DF2 its top was over 0.1 eV lower (about 14% of a typical barrier) in 24, and that much higher in 11. Only 10 of the lower ones were converged saddles that lead to the products, and those were at most 0.5 eV lower.", "As a test of the program alone, VASP made r²SCAN+rVV10 single points on the same structures for 1099 steps of smaller fragments without spin. Its barriers differed from our DFT code's by a mean 0.004 eV (0.6% of their mean size), and by at most 0.03."], "outcome": "The top is a saddle that was converged on DFT's forces, with a negative curvature along its mode. DFT relaxations from its two sides gave the structures before and after it. Those could stop at 0.05 eV/Å, so either may be a shelf and no true minimum.", "top_above_the_reactants_eV": {"rev-vdW-DF2": 1.29, "r²SCAN+rVV10": 1.29, "optB88-vdW": 1.32, "RPBE": 1.37, "range": "0.08 eV, 6% of their mean size (0.03 eV without RPBE)"}, "reaction_energy_eV": {"rev-vdW-DF2": 0.51, "r²SCAN+rVV10": 0.39, "optB88-vdW": 0.46, "RPBE": 0.55, "range": "0.16 eV, 34% of their mean size (0.12 eV without RPBE)", "signs": "agree"}, "rates": {"about": "By transition-state theory, at kT/h over the highest in free energy of the top and the two sides, with no tunnelling, diffusion or count of equivalent paths. Where two fragments meet, a constant is per site, and is to be multiplied by both coverages. The adsorbate's atoms vibrate harmonically on a rigid slab, with imaginary modes and those under 50 cm⁻¹ raised to that, which understates the entropy of what is loosely bound.", "°C": [200, 300, 400], "forward": {"rev-vdW-DF2_zero_point_change_to_the_top_eV": -0.15, "rev-vdW-DF2_prefactor_over_the_top_at_300_°C_per_s": "7.9e+12", "log10_rate_constant_per_s": {"rev-vdW-DF2": [0.7, 2.9, 4.4], "r²SCAN+rVV10": [0.7, 2.9, 4.4], "optB88-vdW": [0.4, 2.7, 4.2], "RPBE": [-0.1, 2.2, 3.9], "range": [0.8, 0.7, 0.5], "range_without_RPBE": [0.3, 0.2, 0.2]}}, "backward": {"rev-vdW-DF2_zero_point_change_to_the_top_eV": -0.06, "rev-vdW-DF2_prefactor_over_the_top_at_300_°C_per_s": "5.3e+12", "log10_rate_constant_per_s": {"rev-vdW-DF2": [5.1, 6.4, 7.4], "r²SCAN+rVV10": [3.8, 5.4, 6.5], "optB88-vdW": [4.2, 5.7, 6.8], "RPBE": [4.7, 6.1, 7.1], "range": [1.3, 1.0, 0.9], "range_without_RPBE": [1.3, 1.0, 0.9]}}}, "in_rev-vdW-DF2": {"apart": {"CHC*": "C to 1 Ni and 1 Si; C to 1 Si", "C2*": "C to 1 Ni and 1 Si (×2)", "H*": "H to 1 Si"}, "along_the_path": {"before": {"eV_against_the_top_on_the_structures_mesh": -0.95, "parting_C2–H3_Å": 1.1, "bonded": "C to 1 Ni and 1 Si (×2)"}, "top": {"eV_against_the_top_on_the_structures_mesh": 0.0, "parting_C2–H3_Å": 1.48, "bonded": "C to 1 Ni and 1 Si (×2); H to 1 Si"}, "after": {"eV_against_the_top_on_the_structures_mesh": -0.95, "parting_C2–H3_Å": 3.02, "bonded": "C to 1 Ni and 1 Si (×2); H to 1 Si"}}, "at_the_top": {"bonds_to_the_slab_Å": {"C1–Si(s)": [1.8], "C1–Ni(s)": [2.14], "C2–Si(s)": [1.93], "C2–Ni(s)": [2.15], "H3–Si(s)": [1.74]}, "own_bonds_Å": {"C1–C2": 1.31}, "bader_charge_e": -1.77, "bader_charges_e": {"C1": -0.94, "C2": -0.69, "H3": -0.13}, "work_function_eV": {"clean": 4.74, "with_it": 4.8}, "d_band_centre_of_the_bonded_atoms_when_clean_eV": -2.67, "largest_move_of_a_slab_atom_Å": 0.15, "wavenumbers_cm-1": "1247i 242 323 431 447 540 917 1154 1569", "structure_Å": "C1 0.00 0.00 1.12; C2 1.00 0.83 1.24; H3 2.28 0.08 1.36; Ni(s) 0.91 0.17 -0.81; Si(s) -1.08 -0.97 0.06; Si(s) 1.01 2.41 0.13; Si(s) 2.95 -0.86 0.06"}}, "run_times": ["a search for a fragment's poses with the learned potential PET-MAD (111 atoms): 238 s on 16 vCPUs (AMD EPYC).", "a search for a step's saddles with the learned potential PET-MAD (111 atoms): 1,889 s on 16 vCPUs (AMD EPYC).", "rev-vdW-DF2 search for a saddle and its ends in our DFT code, with the learned potential PET-MAD choosing the steps (111 atoms): 480 s on 16 vCPUs (AMD EPYC).", "rev-vdW-DF2 relaxation of a slab in our DFT code (108 atoms): 33 s on 16 vCPUs (AMD EPYC).", "rev-vdW-DF2 single point on a slab in our DFT code, with a search for lower electronic states, 3 runs (108 to 111 atoms): 26 to 360 s each on 16 vCPUs (AMD EPYC).", "r²SCAN+rVV10 single point on a slab in our DFT code, with a search for lower electronic states, 2 runs (108 to 111 atoms): 128 to 178 s each on 16 vCPUs (AMD EPYC).", "optB88-vdW single point on a slab in our DFT code, with a search for lower electronic states, 2 runs (108 to 111 atoms): 47 to 59 s each on 16 vCPUs (AMD EPYC).", "RPBE single point on a slab in our DFT code, with a search for lower electronic states, 2 runs (108 to 111 atoms): 38 to 45 s each on 16 vCPUs (AMD EPYC).", "searches for saddles and their ends with a learned potential, and not DFT (111 atoms): 20 s on one shared H100.", "rev-vdW-DF2 force constants of an adsorbate by finite differences in our DFT code (111 atoms): 322 s on 16 vCPUs (AMD EPYC)."]}